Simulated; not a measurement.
{"formula": "(C6H12N10)Cl2", "space_group": "P-1", "property": "band gap", "method": {"name": "HSE06, without phonons or spin–orbit coupling, but for the values that name the coupling", "program": "dft", "known_error": ""}, "notes": ["HSE06's band edges were sought on its k-mesh, at points where the ground state's bands lie at or near their edges, and where its own levels pointed to a narrower gap. So a place that symmetry doesn't fix is usually taken from those bands, and is only rough.", "Coordinates of k are in the reciprocal axes of the conventional cell."], "structure": {"cell": {"a": 6.079, "b": 7.074, "c": 7.462, "alpha": 70.4, "beta": 82.5, "gamma": 86.38}, "sites": [["C", "2i", 0.0546, 0.2016, 0.2181], ["C", "2i", 0.2431, 0.64, 0.9063], ["C", "2i", 0.447, 0.5258, 0.9212], ["H", "2i", 0.1687, 0.1448, 0.957], ["H", "2i", 0.1993, 0.1578, 0.459], ["H", "2i", 0.1779, 0.486, 0.6203], ["H", "2i", 0.3087, 0.7005, 0.5009], ["H", "2i", 0.3419, 0.0495, 0.2967], ["H", "2i", 0.4881, 0.5215, 0.1998], ["N", "2i", 0.0468, 0.1929, 0.0429], ["N", "2i", 0.1298, 0.6931, 0.7455], ["N", "2i", 0.1348, 0.7073, 0.0371], ["N", "2i", 0.1654, 0.6388, 0.5814], ["N", "2i", 0.2068, 0.1278, 0.3339], ["Cl", "2i", 0.3756, 0.1545, 0.7069]], "relaxed_in": "r²SCAN+rVV10", "starting_structure": "a measured one from the Crystallography Open Database"}, "values": {"band_gap_eV": 3.01, "gap_type": "indirect", "valence_top_at": "zone-boundary point k = (0.5, 0.5, 0)", "conduction_bottom_at": "zone-boundary point k = (0, 0.5, 0.5)", "least_direct_gap_eV": 3.18, "least_direct_gap_at": "near k = (0, 0.54, 0.28)", "band_gap_with_spin_orbit_eV": 3.01}, "ground_state": {"method": "r²SCAN+rVV10", "program": "dft", "energy_above_hull_meV_per_atom": 225, "band_gap_eV": 2.2, "magnetic_order": "none"}, "notes_on_the_results": {"notes": ["Spin–orbit coupling doesn't change the gap in r²SCAN on this structure, and so is taken not to change HSE06's."]}, "run_times": {"this_property": ["HSE06 single point with band energies (30 atoms, 36 k-points, bands at 8 k-points): 26 s on 16 vCPUs (AMD EPYC).", "r²SCAN single point (30 atoms, 36 k-points): 12 s on 4 vCPUs (Intel Xeon 6975P-C).", "r²SCAN single point (30 atoms, 144 k-points): 11 s on 16 vCPUs (AMD EPYC).", "r²SCAN single point with band energies, 3 runs (30 atoms, 36 k-points): from 6 s (bands at 30 k-points) to 9 s (bands at 77 k-points) on 16 vCPUs (AMD EPYC), summing to 24 s.", "r²SCAN+SOC single point with band energies (30 atoms, 36 k-points, with a search for the band edges over many further k-points): 16 s on 16 vCPUs (AMD EPYC).", "Together these used 21 vCPU-minutes.", "Of these, the runs added for a study of the band edges with spin–orbit coupling (methods run: r²SCAN, r²SCAN+SOC) used 14 vCPU-minutes.", "A calculation may also rest on runs that weren't added for it."]}}